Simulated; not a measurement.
{"title": "N₂H₄(g) + CH₃* → N₂H₃* + CH₄(g), at a surface Ga atom on GaN(10-10)", "sort": "exchange with a surface group", "process": "epitaxy on GaN from the vapour, or its doping, pretreatment or contamination", "equation": "N₂H₄(g) + CH₃* → N₂H₃* + CH₄(g)", "surface": "GaN(10-10): the unreconstructed m-plane. It is clean but for the reacting site. The site is two bonded surface atoms (Ga and N), of which the first bears CH₃ and the second H. The step takes place at the first of those two atoms. In the equation, * marks a group on the surface.", "molecules": ["hydrazine"], "series": [{"series": "exchange with a surface group, as the reaction changes (crystal: GaN; face: (10-10); cover of the other sites: none; other atom's group: H; at a surface Ga atom)", "what_changes": "the reaction", "here": "N₂H₄(g) + CH₃* → N₂H₃* + CH₄(g)"}, {"series": "exchange with a surface group, as the crystal changes (reaction: N₂H₄(g) + CH₃* → N₂H₃* + CH₄(g); face: (10-10); cover of the other sites: none; other atom's group: H)", "what_changes": "the crystal", "here": "GaN, at a surface Ga atom"}, {"series": "exchange with a surface group, as the face changes (reaction: N₂H₄(g) + CH₃* → N₂H₃* + CH₄(g); crystal: GaN; cover of the other sites: none; other atom's group: H; at a surface Ga atom)", "what_changes": "the face", "here": "(10-10)"}], "method": {"slab": "The slab has 6 atomic layers, and was built at the bulk's r²SCAN+rVV10 lattice constants. Its lowest two layers are held, as is the underside's ending of H. The top's reconstruction and cover were chosen, and weren't tested against others. For this record DFT relaxed all but the 48 held atoms of the slab's 117 (Ga₄₈CH₂₀N₄₈), in a periodic cell of 12.71 by 10.35 Å at 90° (1.32 nm²) that is 25 Å high.", "dft": "Plane-wave PAW DFT in our DFT code, with a cutoff of 510 eV (around which the plane waves fade out), a 2×2 mesh of k-points shifted from Γ by 0.5 and 0.5 of a step, Gaussian smearing of 0.02 eV and a dipole correction. Each gas is one molecule in a box, at the same cutoff. Structures were converged on r²SCAN+rVV10's own forces, to 0.03 eV/Å unless a doubt says otherwise, by our optimiser, in which a learned potential only chooses the next point. Each energy is then a single point with a search for lower electronic states, magnetic ones included. The values in HSE06-D3(BJ), rev-vdW-DF2, RPBE and ωB97M-V are such single points on r²SCAN+rVV10's structures, and not those methods' own minima or saddles. RPBE has no dispersion term, so can put a state that dispersion binds, as it does a large adsorbed molecule, far too high.", "search": "Paths were searched with the potential PET-MAD (PET-MAD-S 1.6, learned from r²SCAN without spin), with D3(BJ) added. From 1 choice of reacting atoms it relaxed 106 poses with the bonds half made, tried to climb from 12 of them to saddles, and drove the bonds from 10 other starts, and found 22 paths, repeats included. 3 of the lowest paths were then tried in DFT. The record gives one that runs downhill from the gas if there is one, and otherwise the lowest, preferring those without side reactions. Each saddle has a negative curvature in DFT, and was followed down on both sides. A lower path, or another reaction altogether, may exist. Any barrier between the gas and the path's start wasn't searched for in DFT.", "zero_point_terms": "They are harmonic, from the vibrations of 15 atoms at and around the reacting bonds, with all the others held. Each is for r²SCAN+rVV10's own states, and needn't suit a method whose value is between others.", "warnings": "The optimiser's points go through the program's interface for dynamics, which can warn of a trajectory's energy whenever the search jumps to an unrelated structure. A real change of electronic state at a given structure shows against its single point, and is then listed as a doubt."}, "known_errors": ["This sort of step hasn't been checked against measurements. Where 17 of our saddles' energies from the gas were set against experiments, mostly for small molecules on silicon and metals, r²SCAN+rVV10 was off by 0.38 eV on average (70% of their mean size), and too low in 16. On the same structures the error was 0.30 eV (55%) in rev-vdW-DF2, 0.28 eV (51%) in RPBE.", "In 94 random steps of this kind, a second search with two to four times the tries found a path more than 0.1 eV lower, or one with no barrier, in 6, where barriers averaged 1.0 eV. Six slower ones hadn't ended, and neither search can find a mechanism that wasn't among its routes.", "On our structures, mostly of non-metals, VASP's single points repeated 133 of r²SCAN+rVV10's barriers to 0.008 eV on average (1% of their mean size), and 159 reaction energies to 0.012 eV (1%). A finer k-mesh moved such values by under 0.01 eV on average (under 1%), and by 0.17 eV at most.", "Energies are electronic ones, extrapolated to no smearing, with no zero-point, thermal or entropy terms and no spin–orbit coupling. They hold for this slab and coverage, and the slab's size wasn't varied for this case."], "reacting_bonds": {"site_and_mechanism": "the molecule's H atom bonds to the surface group's C atom, and the rest of the molecule stays on the surface", "bonds_to_form": ["H120–C114"], "bonds_to_break": ["N119–H120", "Ga2–C114"], "pairs_that_the_search_drew_together": ["N119–Ga2"]}, "outcome": "One saddle was found on the path.", "values": [{"quantity": "barrier", "definition": "The energy of the saddle less that of the adsorbed complex. The path itself starts 0.30 eV above the latter, and no barrier between those two was calculated.", "eV": {"r²SCAN+rVV10": 2.01, "HSE06-D3(BJ)": 2.05, "rev-vdW-DF2": 1.97, "RPBE": 1.83, "ωB97M-V": 2.16}, "agreement": "The slab's 4 methods with dispersion span 0.19 eV, or 9% of r²SCAN+rVV10's value.", "zero_point_term_to_add_eV": {"r²SCAN+rVV10": -0.13}}, {"quantity": "saddle's energy from the gas", "definition": "The energy of the saddle less that of the reactants apart. It's negative where the saddle lies below the gas's level.", "eV": {"r²SCAN+rVV10": -0.17, "HSE06-D3(BJ)": -0.06, "rev-vdW-DF2": -0.04, "RPBE": 0.63, "ωB97M-V": 0.04}, "agreement": "The slab's 4 methods with dispersion disagree on the sign, and span 0.21 eV, or 124% of r²SCAN+rVV10's value. RPBE, without dispersion, has the opposite sign to r²SCAN+rVV10.", "zero_point_term_to_add_eV": {"r²SCAN+rVV10": -0.06}}, {"quantity": "reverse barrier", "definition": "The energy of the saddle less that of the path's end.", "eV": {"r²SCAN+rVV10": 0.82, "HSE06-D3(BJ)": 0.8, "rev-vdW-DF2": 0.88, "RPBE": 0.98, "ωB97M-V": 0.92}, "agreement": "The slab's 4 methods with dispersion span 0.12 eV, or 15% of r²SCAN+rVV10's value.", "zero_point_term_to_add_eV": {"r²SCAN+rVV10": -0.09}}, {"quantity": "adsorption energy", "definition": "The energy of the adsorbed complex less that of the reactants apart. It's negative where the gas binds, before it reacts. Only places near the reacting sites were searched.", "eV": {"r²SCAN+rVV10": -2.18, "HSE06-D3(BJ)": -2.11, "rev-vdW-DF2": -2.0, "RPBE": -1.21, "ωB97M-V": -2.13}, "agreement": "The slab's 4 methods with dispersion agree on the sign, and span 0.18 eV, or 8% of r²SCAN+rVV10's value. RPBE, without dispersion, has the same sign as r²SCAN+rVV10.", "zero_point_term_to_add_eV": {"r²SCAN+rVV10": 0.07}}, {"quantity": "reaction energy", "definition": "The energy of the products apart less that of the reactants apart. It's negative where the step releases energy. The surface after was relaxed from this path's end, and may not be in its lowest form.", "eV": {"r²SCAN+rVV10": -0.71, "HSE06-D3(BJ)": -0.56, "rev-vdW-DF2": -0.71, "RPBE": -0.47, "ωB97M-V": -0.58}, "agreement": "The slab's 4 methods with dispersion agree on the sign, and span 0.15 eV, or 21% of r²SCAN+rVV10's value. RPBE, without dispersion, has the same sign as r²SCAN+rVV10.", "zero_point_term_to_add_eV": {"r²SCAN+rVV10": -0.01}}, {"quantity": "reaction energy to the lowest product found", "definition": "The same equation's energy, to the lowest product of a separate search over sites and conformers, which a learned potential proposed and DFT relaxed. No path to that product was calculated. This case's series take this value. In it Ga2 is bonded to N23, N119, N22 and N6; N119 is bonded to H121, N118 and Ga2. It's also held by Ga3–N118.", "eV": {"r²SCAN+rVV10": -1.49, "HSE06-D3(BJ)": -1.38, "rev-vdW-DF2": -1.38, "RPBE": -1.06, "ωB97M-V": -1.43}, "agreement": "The slab's 4 methods with dispersion agree on the sign, and span 0.11 eV, or 7% of r²SCAN+rVV10's value. RPBE, without dispersion, has the same sign as r²SCAN+rVV10."}, {"quantity": "reaction energy before anything leaves", "definition": "The energy of the path's end less that of the reactants apart.", "eV": {"r²SCAN+rVV10": -0.99, "HSE06-D3(BJ)": -0.86, "rev-vdW-DF2": -0.91, "RPBE": -0.35, "ωB97M-V": -0.88}, "agreement": "The slab's 4 methods with dispersion agree on the sign, and span 0.13 eV, or 13% of r²SCAN+rVV10's value. RPBE, without dispersion, has the same sign as r²SCAN+rVV10.", "zero_point_term_to_add_eV": {"r²SCAN+rVV10": 0.03}}, {"quantity": "desorption energy of what leaves", "definition": "The energy of the products apart less that of the path's end. It includes the surface's relaxation afterwards, and no barrier to it was searched for.", "eV": {"r²SCAN+rVV10": 0.27, "HSE06-D3(BJ)": 0.3, "rev-vdW-DF2": 0.21, "RPBE": -0.12, "ωB97M-V": 0.3}, "agreement": "The slab's 4 methods with dispersion agree on the sign, and span 0.09 eV, or 33% of r²SCAN+rVV10's value. RPBE, without dispersion, has the opposite sign to r²SCAN+rVV10.", "zero_point_term_to_add_eV": {"r²SCAN+rVV10": -0.04}}], "rate_constants": {"about": "log₁₀ of rates in s⁻¹ over one saddle at one site, by harmonic transition-state theory. Each takes its method's energies, and r²SCAN+rVV10's quantum vibrations of the atoms that the zero-point terms cover, with those under 50 cm⁻¹ raised to that. The spread is that of the methods with dispersion. It isn't the whole error, since tunnelling, other paths, anharmonic motion and the other atoms' entropy are left out. None is given where a barrier is too low for the theory, or from a molecule that the method binds by under 3kT. They haven't been checked against measurements, and aren't rates of growth or etching.", "tables": [{"of": "From the gas over the saddle. It's for a free site and an ideal gas at 1 Torr, and holds while adsorbed molecules mostly desorb again. None is given where they would mostly fill the site.", "rates": [{"celsius": 700, "log10_per_second": {"r²SCAN+rVV10": 2.4, "HSE06-D3(BJ)": 1.8, "rev-vdW-DF2": 1.7, "RPBE": -1.8, "ωB97M-V": 1.3}, "spread_in_decades": 1.1}, {"celsius": 900, "log10_per_second": {"r²SCAN+rVV10": 2.3, "HSE06-D3(BJ)": 1.8, "rev-vdW-DF2": 1.7, "RPBE": -1.1, "ωB97M-V": 1.4}, "spread_in_decades": 0.9}, {"celsius": 1100, "log10_per_second": {"r²SCAN+rVV10": 2.3, "HSE06-D3(BJ)": 1.9, "rev-vdW-DF2": 1.8, "RPBE": -0.7, "ωB97M-V": 1.5}, "spread_in_decades": 0.8}]}, {"of": "From the adsorbed complex over the saddle. The molecule can desorb instead, so this doesn't rank gases by how readily they react.", "rates": [{"celsius": 700, "log10_per_second": {"r²SCAN+rVV10": 3.6, "HSE06-D3(BJ)": 3.4, "rev-vdW-DF2": 3.8, "RPBE": 4.5, "ωB97M-V": 2.8}, "spread_in_decades": 1.0}, {"celsius": 900, "log10_per_second": {"r²SCAN+rVV10": 5.3, "HSE06-D3(BJ)": 5.1, "rev-vdW-DF2": 5.5, "RPBE": 6.1, "ωB97M-V": 4.7}, "spread_in_decades": 0.8}, {"celsius": 1100, "log10_per_second": {"r²SCAN+rVV10": 6.5, "HSE06-D3(BJ)": 6.4, "rev-vdW-DF2": 6.7, "RPBE": 7.2, "ωB97M-V": 6.0}, "spread_in_decades": 0.7}]}, {"of": "Backwards from the path's end over the saddle. The molecule can desorb instead, so this doesn't rank gases by how readily they react.", "rates": [{"celsius": 700, "log10_per_second": {"r²SCAN+rVV10": null, "HSE06-D3(BJ)": 8.0, "rev-vdW-DF2": null, "RPBE": null, "ωB97M-V": 7.4}}]}]}, "states": {"about": "All of these are r²SCAN+rVV10's, unless a key names another method. An atom's number is its place in the cell, and a bonded neighbour is any atom within about 1.3 times the sum of the covalent radii, which at a saddle can be a mere contact. Energies count from the surface before the step, with any arriving gas far away. An imaginary wavenumber is from DFT's curvature along a direction that the optimiser's model gave, so its size is a lower limit. Stiff vibrations are the harmonic ones above 1300 cm⁻¹, of the atoms around the reacting bonds alone. A slab's gap and edges are those of the whole thin slab at its k-points, surface states and underside included, so they aren't the material's own. Those points omit Γ, so they can overstate even the slab's gap, and serve only to compare states. Where a molecule has no bound empty level, its LUMO is a state of its box. The dipole is the whole cell's, and is positive where its positive end is on top.", "in_order": [{"state": "the surface before the step", "is": "a minimum", "lengths_Å": {"Ga2–C114": 1.95}, "stiff_vibrations_per_cm": [1452, 1461, 3015, 3086, 3127, 3447], "bonded_neighbours_Å": {"Ga2": "C114 1.95, N22 1.98, N23 1.98, N6 1.99", "C114": "H115 1.09, H117 1.09, H116 1.09, Ga2 1.95"}, "bader_charges_e": {"Ga2": 1.57, "C114": -0.42}, "gap_eV": {"r²SCAN+rVV10": 2.69, "HSE06-D3(BJ)": 3.51}, "band_edges_from_the_vacuum_eV": {"r²SCAN+rVV10": {"highest_filled": -5.79, "lowest_empty": -3.1}, "HSE06-D3(BJ)": {"highest_filled": -6.22, "lowest_empty": -2.71}}, "dipole_e_Å": 0.22}, {"state": "the arriving gas", "is": "a molecule of N₂H₄", "lengths_Å": {"N119–H120": 1.01}, "stiff_vibrations_per_cm": [1306, 1338, 1673, 1688, 3439, 3452, 3548, 3554], "bonded_neighbours_Å": {"N119": "H120 1.01, H121 1.02, N118 1.43", "H120": "N119 1.01"}, "bader_charges_e": {"N119": -0.69, "H120": 0.35}, "homo_lumo_gap_eV": {"r²SCAN+rVV10": 5.76, "HSE06-D3(BJ)": 6.3}}, {"state": "the adsorbed complex", "is": "a minimum off the path, the lowest that was found with the gas whole, which may lie at another site", "energy_eV": -2.18, "lengths_Å": {"N119–H120": 1.01, "N119–Ga1": 2.17, "N118–Ga4": 2.18}, "bonded_neighbours_Å": {"Ga1": "N5 1.85, N22 1.93, N21 1.93, N119 2.17", "Ga4": "N8 1.84, N21 1.92, N24 1.95, N118 2.18", "N118": "H123 1.01, H122 1.05, N119 1.47, Ga4 2.18", "N119": "H120 1.01, H121 1.05, N118 1.47, Ga1 2.17", "H120": "N119 1.01"}, "bader_charges_e": {"Ga1": 1.63, "Ga4": 1.63, "N118": -0.81, "N119": -0.81, "H120": 0.4, "sum over the atoms from the gas": 0.13}, "gap_eV": {"r²SCAN+rVV10": 2.58, "HSE06-D3(BJ)": 3.4}, "dipole_e_Å": 0.94, "other_bonds_since_the_reactants": "Ga1–N119 and Ga4–N118 formed"}, {"state": "the path's start", "is": "a minimum", "energy_eV": -1.88, "lengths_Å": {"H120–C114": 2.67, "N119–H120": 1.02, "Ga2–C114": 1.97, "N119–Ga2": 3.8}, "other_bonds_since_the_reactants": "Ga1–N119 formed"}, {"state": "the saddle", "is": "a saddle", "energy_eV": -0.17, "lengths_Å": {"H120–C114": 1.23, "N119–H120": 1.65, "Ga2–C114": 2.24, "N119–Ga2": 3.25}, "angles_deg": {"N119–H120–C114": 159, "Ga2–C114–H120": 67}, "imaginary_wavenumber_per_cm": 435, "bonded_neighbours_Å": {"Ga2": "N22 1.89, N23 1.92, N6 1.93, C114 2.24", "C114": "H115 1.09, H117 1.10, H116 1.10, H120 1.23, Ga2 2.24", "N119": "H121 1.01, N118 1.45, Ga1 1.91", "H120": "C114 1.23"}, "bader_charges_e": {"Ga2": 1.67, "C114": -0.41, "N119": -0.9, "H120": 0.27}, "gap_eV": {"r²SCAN+rVV10": 2.02, "HSE06-D3(BJ)": 2.97}, "dipole_e_Å": 0.41, "other_bonds_since_the_reactants": "Ga1–N119 formed"}, {"state": "the path's end", "is": "a minimum", "energy_eV": -0.99, "lengths_Å": {"H120–C114": 1.09, "N119–H120": 3.08, "Ga2–C114": 3.72, "N119–Ga2": 2.05}, "bonded_neighbours_Å": {"Ga2": "N22 1.91, N6 1.95, N23 1.96, N119 2.05", "C114": "H117 1.09, H120 1.09, H116 1.09, H115 1.09", "N119": "H121 1.02, N118 1.46, Ga2 2.05, Ga1 2.14", "H120": "C114 1.09"}, "bader_charges_e": {"Ga2": 1.66, "C114": -0.05, "N119": -0.9, "H120": 0.0}, "gap_eV": {"r²SCAN+rVV10": 2.67, "HSE06-D3(BJ)": 3.5}, "dipole_e_Å": 0.64, "other_bonds_since_the_reactants": "Ga1–N119 formed"}, {"state": "the surface after the step", "is": "a minimum", "lengths_Å": {"N119–Ga2": 2.05}, "stiff_vibrations_per_cm": [1461, 1649, 3330, 3414, 3466, 3501], "bonded_neighbours_Å": {"Ga2": "N22 1.91, N6 1.94, N23 1.97, N119 2.05", "N119": "H121 1.02, N118 1.46, Ga2 2.05, Ga1 2.14"}, "bader_charges_e": {"Ga2": 1.66, "N119": -0.9}, "gap_eV": {"r²SCAN+rVV10": 2.64, "HSE06-D3(BJ)": 3.47}, "band_edges_from_the_vacuum_eV": {"r²SCAN+rVV10": {"highest_filled": -5.36, "lowest_empty": -2.72}, "HSE06-D3(BJ)": {"highest_filled": -5.8, "lowest_empty": -2.33}}, "dipole_e_Å": 0.55, "other_bonds_since_the_reactants": "Ga1–N119 formed"}, {"state": "the leaving gas", "is": "a molecule of CH₄", "lengths_Å": {"H120–C114": 1.09}, "bonded_neighbours_Å": {"C114": "H117 1.09, H116 1.09, H120 1.09, H115 1.09", "H120": "C114 1.09"}, "bader_charges_e": {"C114": 0.02, "H120": -0.01}, "homo_lumo_gap_eV": {"r²SCAN+rVV10": 9.74, "HSE06-D3(BJ)": 10.18}}]}, "structures": {"about": "Positions in Å of the reacting groups and the atoms that hold them, with the vacuum along +z. The slab is periodic in its plane, so two bonded atoms may be printed a cell apart. The minima and saddles are r²SCAN+rVV10's.", "the path's start": "Ga1 1.60 2.65 13.84; Ga2 4.76 2.53 14.03; N6 4.76 4.50 13.85; N22 3.19 1.94 13.00; N23 6.33 1.93 13.00; C114 4.78 2.06 15.94; H115 4.43 1.04 16.09; H116 5.79 2.12 16.33; H117 4.17 2.76 16.53; N118 0.14 1.66 16.28; N119 1.42 1.61 15.59; H120 2.14 1.81 16.28; H121 1.56 0.63 15.25; H122 -0.26 2.58 16.12; H123 -0.46 0.97 15.84", "the saddle": "Ga1 1.60 2.64 13.94; Ga2 4.73 2.56 13.83; N6 4.75 4.49 13.86; N22 3.18 1.93 12.96; N23 6.34 1.92 13.01; C114 4.93 2.00 15.99; H115 5.28 0.97 15.90; H116 5.76 2.71 15.87; H117 4.58 2.19 17.01; N118 1.84 2.84 16.84; N119 2.11 2.02 15.67; H120 3.76 2.08 15.61; H121 1.91 1.05 15.90; H122 1.92 3.80 16.50; H123 0.86 2.75 17.08", "the path's end": "Ga1 1.74 2.64 13.86; Ga2 4.61 2.55 13.87; N6 4.76 4.49 13.86; N22 3.17 1.89 12.81; N23 6.29 1.94 13.07; C114 7.18 1.88 16.48; H115 7.47 1.08 15.80; H116 7.67 2.83 16.23; H117 7.47 1.60 17.49; N118 3.29 3.46 16.38; N119 3.23 2.40 15.38; H120 6.10 2.03 16.44; H121 3.27 1.50 15.85; H122 2.66 4.18 16.00; H123 2.84 3.12 17.22"}, "run_times": ["relaxations with the learned potential PET-MAD and D3(BJ) (117 atoms): 31 s on 8 vCPUs (Intel Xeon).", "search for the step's paths with the learned potential PET-MAD and D3(BJ), 2 runs (123 atoms): 1,365 to 1,486 s each on 16 vCPUs (AMD EPYC).", "r²SCAN+rVV10 relaxation in our DFT code, with the learned potential PET-MAD choosing the steps, 8 runs (117 to 123 atoms): 66 to 179 s each on 16 vCPUs (AMD EPYC, AMD EPYC 9755, Intel Xeon, Intel Xeon 6975P-C).", "r²SCAN+rVV10 single point in our DFT code, with a search for lower electronic states, 11 runs (117 to 123 atoms): 111 to 288 s each on 16 vCPUs (AMD EPYC, Intel Xeon).", "r²SCAN+rVV10 relaxation of a molecule in our DFT code, with the learned potential PET-MAD choosing the steps, 2 runs (5 to 6 atoms): 17 to 52 s each on 8 vCPUs (AMD EPYC, Intel Xeon).", "r²SCAN+rVV10 single point of a molecule in our DFT code, with a search for lower electronic states, 2 runs (5 to 6 atoms): 15 to 16 s each on 8 vCPUs (AMD EPYC).", "r²SCAN+rVV10 search for saddles and their ends in our DFT code, with the learned potential PET-MAD choosing the steps (123 atoms): 2,799 s on 16 vCPUs (AMD EPYC 9755).", "search for the lowest product with the learned potential PET-MAD and D3(BJ), 2 runs (123 atoms): 316 to 358 s each on 16 vCPUs (AMD EPYC, Intel Xeon).", "rev-vdW-DF2 single point in our DFT code, with a search for lower electronic states, 2 runs (117 to 118 atoms): 66 to 119 s each on 16 vCPUs (AMD EPYC).", "RPBE single point in our DFT code, with a search for lower electronic states, 2 runs (117 to 118 atoms): 79 to 176 s each on 16 vCPUs (AMD EPYC, Intel Xeon).", "HSE06-D3(BJ) single point in our DFT code, with a search for lower electronic states (118 atoms): 23 s on one H100.", "ωB97M-V single point in our DFT code, with a search for lower electronic states (118 atoms): 61 s on one H100.", "rev-vdW-DF2 single point of a molecule in our DFT code, with a search for lower electronic states, 2 runs (5 to 6 atoms): 9 to 16 s each on 8 vCPUs (AMD EPYC, Intel Xeon).", "RPBE single point of a molecule in our DFT code, with a search for lower electronic states, 2 runs (5 to 6 atoms): 6 s each on 8 vCPUs (AMD EPYC).", "HSE06-D3(BJ) single point of a molecule in our DFT code, with a search for lower electronic states, 2 runs (5 to 6 atoms): 11 to 14 s each on 8 vCPUs (AMD EPYC).", "ωB97M-V single point of a molecule in our DFT code, with a search for lower electronic states, 2 runs (5 to 6 atoms): 33 to 53 s each on 8 vCPUs (AMD EPYC, Intel Xeon).", "HSE06-D3(BJ) single point in our DFT code, with a search for lower electronic states (117 atoms): 31 s on one H200.", "ωB97M-V single point in our DFT code, with a search for lower electronic states (117 atoms): 67 s on one H200.", "rev-vdW-DF2 single points on 4 structures in our DFT code, with a search for lower electronic states (123 atoms): 333 s on 16 vCPUs (AMD EPYC).", "RPBE single points on 4 structures in our DFT code, with a search for lower electronic states (123 atoms): 371 s on 16 vCPUs (AMD EPYC).", "HSE06-D3(BJ) single points on 4 structures in our DFT code, with a search for lower electronic states (123 atoms): 3,939 s on 16 vCPUs (AMD EPYC).", "ωB97M-V single points on 4 structures in our DFT code, with a search for lower electronic states (123 atoms): 12,430 s on 16 vCPUs (AMD EPYC).", "r²SCAN+rVV10 force constants by finite differences in our DFT code, 5 runs (117 to 123 atoms): 1,011 to 2,003 s each on 16 vCPUs (AMD EPYC, Intel Xeon).", "r²SCAN+rVV10 force constants by finite differences in our DFT code, 2 runs (5 to 6 atoms): 54 to 58 s each on 8 vCPUs (AMD EPYC)."]}